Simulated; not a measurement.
{"material": "amorphous In₇₄Zn₂₀W₆ oxide", "family": "amorphous oxide semiconductors", "design": {"base": "In", "second": "W", "second_percent": 6, "third": "Zn", "third_percent": 20, "fourth": null, "fourth_percent": 0}, "nominal_atomic_percent": {"In": 29.72, "O": 59.84, "W": 2.41, "Zn": 8.03}, "method": "One cell of this glass, which learned potentials quenched from the melt and DFT then relaxed. One cell's values scatter about the glass's. Springs kept the hot anions from pairing. So fast a quench leaves more disorder than a real glass has, and the composition may really crystallise or unmix. VASP then calculated the cells in r²SCAN+rVV10 at one k-point, without spin. A cell counts as relaxed if no force is over 0.15 eV/Å. A learned potential proposes how the ions follow a strain or a field, and directions in which it slides are pinned. That can leave one cell's modulus a fifth too high. The moduli are Voigt's averages, an upper bound. Neighbours are counted within 1.32 times the cation's usual distance to its three nearest anions, and their means are over the cations. The mean bond length averages each kind of bond's median. The formation energy is from the elements' crystals and molecules, whose runs had their own cutoff and k-meshes, with no correction. The electrons' responses are plain r²SCAN's. The spectrum is of independent electrons on a finer mesh, with the empty bands raised by HSE06's shift. Tauc's line is fitted where α is 30,000 to 200,000 per cm, and no gap is given where it ends well below the cells' lowest transitions. The index is at 633 nm, from ε∞ in a finite field, with that spectrum's dispersion.", "check_against_measurements": {"summary": "Against measurements on dense films and bulk glasses of oxides and oxynitrides, this method's mean error, and its root-mean-square error in a change, were: density 1% low and 5% (45 cases); Young's modulus 18% low and 21% (29 cases); index 1% high and 3% (34 cases); dielectric constant κ 3% low and 37% (76 cases); Tauc gap 13% low and 23% (31 cases, and 1 with no value). Over amorphous materials of all sorts, they were 1% high and 2% for 50 bond lengths, and 1% high and 13% for 53 coordination numbers. No formation energy or thermal conductivity was compared.", "properties": {"density": {"bar": "met", "least_change_taken_as_resolved": "12%"}, "Young's modulus": {"bar": "missed, with an error in a change of 21% (23% among films), against a bar of 11% and 64% for predicting no change", "least_change_taken_as_resolved": "26%"}, "refractive index": {"bar": "missed, with an error in a change of 4.1% among films, against a bar of 3.5% and 19% for predicting no change", "least_change_taken_as_resolved": "7%"}, "dielectric constant κ": {"bar": "missed, with an error in a change of 37% (45% among films), against a bar of 15% and 90% for predicting no change", "least_change_taken_as_resolved": "57%"}, "mean bond length": {"bar": "missed, with an error in a change of 2.7% among films, against a bar of 2% and 22% for predicting no change", "least_change_taken_as_resolved": "4%"}, "mean coordination number": {"bar": "missed, with an error in a change of 13% (15% among films), against a bar of 10% and 69% for predicting no change", "least_change_taken_as_resolved": "17%"}}}, "atoms_in_the_cell": {"In": 30, "O": 62, "W": 3, "Zn": 8}, "density_g_per_cm3": 6.972, "youngs_modulus_gpa": 111.16, "mean_coordination": 5.439, "mean_bond_length_angstrom": 2.122, "formation_energy_ev_per_atom": -1.814, "bulk_modulus_gpa": 110.181, "shear_modulus_gpa": 41.731, "failures": [], "structure_from_the_learned_potential": {"cubic_cell_side_angstrom": 10.982, "positions_angstrom": {"In": [[7.026, 4.604, 0.624], [1.562, 5.495, 2.268], [0.013, 9.682, 0.621], [8.148, 0.272, 10.815], [8.44, 9.696, 2.997], [5.304, 10.189, 1.979], [6.463, 8.24, 10.559], [9.468, 6.638, 0.55], [4.281, 4.163, 2.96], [10.815, 3.923, 8.056], [6.634, 10.502, 7.651], [2.155, 1.504, 1.674], [9.682, 8.807, 8.611], [2.096, 4.05, 10.404], [2.39, 9.862, 6.853], [1.261, 3.474, 5.008], [7.24, 2.641, 8.396], [1.569, 7.23, 9.847], [3.418, 10.326, 9.967], [9.202, 1.79, 5.663], [9.896, 3.164, 0.218], [8.268, 5.848, 8.541], [9.447, 4.542, 3.225], [3.433, 7.042, 4.382], [6.462, 7.053, 2.695], [6.859, 1.992, 2.831], [0.324, 0.785, 8.581], [0.477, 6.709, 5.983], [5.188, 2.135, 10.725], [8.428, 7.587, 5.849]], "O": [[0.464, 2.659, 9.682], [8.259, 7.488, 9.817], [5.624, 3.352, 1.647], [7.331, 8.291, 4.225], [2.67, 3.658, 1.418], [1.998, 10.661, 4.977], [8.798, 4.902, 10.398], [3.835, 9.151, 8.232], [8.63, 5.488, 4.969], [10.4, 2.892, 4.225], [0.271, 9.925, 7.351], [5.721, 7.053, 8.835], [9.273, 10.939, 1.533], [4.511, 9.011, 0.322], [7.105, 6.137, 6.778], [1.755, 9.271, 10.413], [0.165, 5.76, 4.006], [8.261, 9.23, 7.138], [8.758, 4.027, 7.564], [0.749, 5.295, 9.372], [3.034, 6.761, 8.452], [0.199, 2.129, 1.427], [9.661, 0.127, 4.346], [7.706, 3.026, 4.69], [2.672, 4.889, 4.055], [4.534, 0.05, 5.726], [6.961, 8.866, 1.597], [10.05, 10.558, 9.825], [10.666, 7.872, 10.337], [10.693, 5.029, 1.393], [3.412, 1.15, 0.035], [1.918, 7.685, 2.942], [3.009, 2.301, 6.067], [5.921, 6.452, 0.562], [1.222, 4.803, 6.627], [8.578, 2.058, 9.951], [5.623, 8.697, 6.566], [5.401, 1.176, 8.647], [6.194, 3.704, 9.895], [10.332, 8.292, 5.015], [4.468, 6.299, 2.681], [2.135, 2.071, 3.734], [6.121, 3.658, 6.835], [6.345, 0.821, 0.96], [4.926, 2.345, 4.076], [8.098, 5.888, 2.09], [5.917, 5.063, 4.325], [8.386, 3.153, 1.863], [10.897, 2.078, 6.924], [4.467, 8.822, 3.601], [7.831, 1.124, 7.07], [2.433, 0.46, 8.335], [3.713, 0.321, 2.885], [4.32, 6.194, 6.314], [9.868, 8.303, 1.94], [2.257, 7.879, 5.966], [3.336, 3.614, 8.807], [6.72, 10.968, 3.567], [1.11, 10.622, 2.142], [2.469, 6.138, 0.41], [6.953, 10.035, 9.65], [9.903, 6.905, 7.442]], "W": [[4.594, 7.506, 7.581], [3.611, 1.226, 4.677], [7.039, 4.585, 5.602]], "Zn": [[3.717, 1.934, 7.927], [10.49, 1.075, 2.828], [2.419, 9.634, 3.248], [2.992, 4.992, 7.546], [0.011, 7.663, 3.31], [4.056, 7.081, 0.887], [10.927, 10.129, 5.418], [5.782, 9.613, 4.802]]}}, "structure_relaxed_by_dft": {"cubic_cell_side_angstrom": 10.949, "positions_angstrom": {"In": [[7.01, 4.594, 0.625], [1.565, 5.474, 2.268], [0.024, 9.678, 0.617], [8.115, 0.274, 10.781], [8.426, 9.661, 3.003], [5.288, 10.159, 1.972], [6.446, 8.217, 10.534], [9.453, 6.622, 0.542], [4.266, 4.141, 2.966], [10.755, 3.938, 8.03], [6.586, 10.468, 7.61], [2.148, 1.498, 1.681], [9.651, 8.788, 8.581], [2.078, 4.047, 10.375], [2.409, 9.825, 6.837], [1.252, 3.443, 5.015], [7.19, 2.628, 8.361], [1.568, 7.228, 9.806], [3.445, 10.312, 9.922], [9.168, 1.782, 5.648], [9.866, 3.153, 0.207], [8.194, 5.828, 8.517], [9.42, 4.532, 3.222], [3.416, 7.009, 4.379], [6.435, 7.017, 2.697], [6.842, 1.976, 2.824], [0.335, 0.789, 8.543], [0.468, 6.685, 5.972], [5.148, 2.169, 10.699], [8.4, 7.566, 5.834]], "O": [[0.466, 2.658, 9.637], [8.238, 7.473, 9.786], [5.609, 3.346, 1.646], [7.304, 8.254, 4.209], [2.679, 3.647, 1.417], [2.007, 10.634, 4.97], [8.779, 4.888, 10.351], [3.873, 9.118, 8.203], [8.61, 5.468, 4.971], [10.364, 2.871, 4.201], [0.284, 9.883, 7.336], [5.722, 6.992, 8.826], [9.24, 10.92, 1.536], [4.498, 8.983, 0.324], [7.055, 6.124, 6.757], [1.772, 9.266, 10.377], [0.163, 5.733, 3.999], [8.234, 9.215, 7.108], [8.699, 4.008, 7.51], [0.736, 5.299, 9.34], [3.039, 6.741, 8.428], [0.205, 2.117, 1.401], [9.621, 0.119, 4.34], [7.679, 3.013, 4.67], [2.662, 4.869, 4.067], [4.545, 0.05, 5.745], [6.948, 8.841, 1.596], [10.02, 10.543, 9.793], [10.642, 7.868, 10.31], [10.666, 5.009, 1.38], [3.4, 1.149, 0.044], [1.911, 7.643, 2.93], [2.988, 2.3, 6.054], [5.904, 6.428, 0.566], [1.217, 4.791, 6.617], [8.539, 2.058, 9.905], [5.626, 8.634, 6.526], [5.368, 1.157, 8.642], [6.175, 3.723, 9.854], [10.295, 8.267, 4.997], [4.434, 6.276, 2.669], [2.138, 2.066, 3.73], [6.063, 3.644, 6.804], [6.308, 0.825, 0.949], [4.935, 2.342, 4.091], [8.086, 5.876, 2.084], [5.92, 5.077, 4.284], [8.364, 3.135, 1.857], [10.871, 2.087, 6.889], [4.435, 8.793, 3.591], [7.774, 1.122, 7.023], [2.434, 0.46, 8.304], [3.718, 0.335, 2.891], [4.297, 6.144, 6.28], [9.836, 8.29, 1.927], [2.244, 7.854, 5.956], [3.345, 3.609, 8.804], [6.705, 10.928, 3.561], [1.11, 10.585, 2.153], [2.449, 6.119, 0.401], [6.932, 10.0, 9.606], [9.864, 6.873, 7.43]], "W": [[4.601, 7.453, 7.558], [3.612, 1.211, 4.671], [7.013, 4.566, 5.584]], "Zn": [[3.706, 1.942, 7.903], [10.441, 1.093, 2.822], [2.418, 9.588, 3.239], [3.0, 4.955, 7.502], [0.004, 7.64, 3.293], [4.035, 7.057, 0.879], [10.906, 10.096, 5.398], [5.77, 9.576, 4.788]]}}, "run_times": ["melt and quench on the learned potential PET-MAD-S 1.6 (with VASP's single points, to correct its pressure), 6 runs (99 to 103 atoms): 2,518 to 8,160 s each on 16 vCPUs (AMD EPYC, Intel Xeon).", "r²SCAN+rVV10 relaxation in VASP, 6 runs (99 to 103 atoms): 1,641 to 4,185 s each on 16 vCPUs (AMD EPYC, Intel Xeon).", "r²SCAN response to a field in VASP, 4 runs (99 to 103 atoms): 1,462 to 3,784 s each on 16 vCPUs (AMD EPYC, Intel Xeon).", "r²SCAN+rVV10 force constants in VASP, 4 runs (99 to 103 atoms): 1,964 to 3,026 s each on 16 vCPUs (AMD EPYC).", "r²SCAN+rVV10 elastic constants in VASP, 6 runs (99 to 103 atoms): 3,097 to 8,271 s each on 16 vCPUs (AMD EPYC, Intel Xeon).", "HSE06 levels in VASP, 4 runs (99 to 103 atoms): 322 to 460 s each on 16 vCPUs (AMD EPYC).", "r²SCAN optical spectrum in VASP, 4 runs (99 to 103 atoms): 1,245 to 2,354 s each on 16 vCPUs (AMD EPYC, Intel Xeon)."]}